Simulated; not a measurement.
{"series": "Added Cl atoms in amorphous InGaZnO₄ of low density (4.75 g/cm³)", "what_changes": "the site", "about": "These values are gathered from the members' own records, and the series may have further members that aren't given here. A pair of members is compared in the methods that have both. The methods disagree on it if two put it in opposite orders, each by more than any stated margin, and it's otherwise too close to tell if one is within that margin. Signs are counted likewise. A percentage is null where the mean size is within the margin. Agreement between methods doesn't show that they're right.", "quantities": [{"quantity": "the formation energy at charge −1, in eV", "methods_and_checks": ["Plane-wave PAW DFT in our DFT code, in periodic amorphous cells of about 72 metal atoms that a learned potential quenched and r²SCAN relaxed. r²SCAN found the structures, and the hybrids are single points there. DD-PBE0 has 1/ε∞ of exact exchange, and HISS is a double range-separated hybrid. Each site is an O that was chosen at random, apart from its cell's others. \"HSE06, relaxed\" is no single point, but has each structure converged again in HSE06. At each charge DFT relaxed starting structures about the site. Where a first round of those gave a form of the wanted sort, with an even number of electrons, a learned potential proposed more. The lowest form of that sort was taken, which needn't be the lowest in the cell. Where hops were searched, it then settled, step by step, into any lower minimum that it reaches with its charge kept, either over less than 0.2 eV or, if that minimum is no hop away, by a way no higher than its lowest hop. The film wasn't annealed about it. Only the ion Cl⁻ was searched, between the film's atoms or in the place of an O that it pushes out. The first starts lay within about 3.5 Å of the chosen O, and were followed wherever they relaxed to. A formation energy has the Fermi level at the same method's conduction edge, counts Cl from ½Cl₂ at rest, and has Kumagai and Oba's correction for a charge's images. A site that has no such form, as one that traps nothing, has no value. At 30 sites of ten such defects in three compositions, r²SCAN's search was repeated with up to twice the starts and other random shakes. Of their 55 forms, 51 kept their energy within 0.05 eV. The other four differed by 0.3 to 0.5 eV (20 to 35% of r²SCAN's mean gap), two each way, so a search can miss a lower form. In cells four times as large, relaxed again in r²SCAN at the lower cutoff and with no new search, 55 formation energies moved by 0.13 eV, and 39 levels by 0.12 (root mean squares; both about 9% of that gap). Those of charged added O, of two holes and of two trapped electrons moved by up to 0.5. At the same structures, 16 r²SCAN levels differed in VASP by 0.04 eV, and 47 formation energies by 0.08 (root mean squares; 3 and 6% of that gap). No energy or level of this defect in an amorphous film was compared with a measurement, so those and their trends with composition are unchecked. In crystals, the enthalpies of making ZnCl₂, GaCl₃ and InCl₃ from their metals' oxides and Cl₂, with O₂ given off, were compared with measured ones, at 298 K and with r²SCAN's harmonic modes. HSE06's were 0.06 eV off for each Cl (a root mean square; 25% of these small enthalpies), within our bar of 0.2 eV, r²SCAN's 28%, DD-PBE0's 24% and HISS's 9%. HSE06's changes between metals were off by 12% of the measured changes, within our bar of 50%. None has dispersion, which would lower these open crystals, so errors may cancel there. HSE06's gap of amorphous InGaZnO₄ is 21% under measured ones, and DD-PBE0's and HISS's are 8 to 9% over."], "members": [{"member": "cell 1, site 149", "note": "Its own metals are Zn2. A form of it settled lower while its hops were searched.", "r²SCAN": -2.06, "HSE06": -2.12, "HSE06, relaxed": -2.16}, {"member": "cell 2, site 135", "note": "Its own metals are InZn. A form of it settled lower while its hops were searched.", "r²SCAN": -1.61, "HSE06": -1.74, "HSE06, relaxed": -1.77}, {"member": "cell 3, site 119", "note": "Its own metals are Zn. A form of it settled lower while its hops were searched.", "r²SCAN": -2.01, "HSE06": -1.85, "HSE06, relaxed": -1.88}, {"member": "cell 4, site 97", "note": "Its own metals are InZn. A form of it settled lower while its hops were searched.", "r²SCAN": -2.5, "HSE06": -2.59}, {"member": "cell 5, site 150", "note": "Its own metals are In2Zn.", "r²SCAN": -1.9, "HSE06": -1.91, "HSE06, relaxed": -1.95}, {"member": "cell 6, site 102", "note": "Its own metals are Zn2.", "r²SCAN": -2.29, "HSE06": -2.35, "HSE06, relaxed": -2.39}, {"member": "cell 7, site 148", "note": "Its own metals are InZn.", "r²SCAN": -1.96, "HSE06": -1.97, "HSE06, relaxed": -2.0}, {"member": "cell 8, site 99", "note": "Its own metals are InZn. A form of it settled lower while its hops were searched.", "r²SCAN": -1.58, "HSE06": -1.47, "HSE06, relaxed": -1.51}], "agreement": {"margin": 0.05, "all methods": {"on_each_member's_sign": {"agree": 8, "disagree": 0}, "on_each_pair's_order": {"agree": 23, "disagree": 1, "too_close_to_tell": 4}}, "HSE06 against r²SCAN": {"on_each_member's_sign": {"agree": 8, "disagree": 0}, "on_each_pair's_order": {"agree": 24, "disagree": 1, "too_close_to_tell": 3}, "mean_difference": -0.0113, "mean_absolute_difference_as_percent_of_the_mean_size": 4.0, "mean_absolute_difference_in_changes_between_members_as_percent_of_their_mean_size": 31.1}, "HSE06, relaxed against r²SCAN": {"on_each_member's_sign": {"agree": 7, "disagree": 0}, "on_each_pair's_order": {"agree": 16, "disagree": 1, "too_close_to_tell": 4}, "mean_difference": -0.0357, "mean_absolute_difference_as_percent_of_the_mean_size": 4.8, "mean_absolute_difference_in_changes_between_members_as_percent_of_their_mean_size": 40.4}}}, {"quantity": "the barrier of the lowest hop found at charge −1 (Cl moves to another place), in eV"}]}